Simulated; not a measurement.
{"formula": "MgHfZrIn", "space_group": "P4/nmm", "property": "relaxed structure and formation energy", "method": {"name": "r²SCAN", "program": "dft", "known_error": "On alloys and other crystals with few anions or none in our tests, it missed measured formation enthalpies by 0.05 eV per atom and volumes by 1.5% on average. Its competing phases and elements may have used any of our builds. Put on one zero, their energies agreed within 0.13 meV per atom in nine of ten, but about one magnetic run in fifty ended in another state."}, "notes": ["A learned potential took the relaxation's first steps, and DFT finished it. No distortion of lower symmetry was looked for, except any that an order of spins or orbitals brings, so the crystal may be unstable against one.", "The values with spin–orbit coupling rest on a further run, with no atom moved. All the others leave it out.", "The hull is built from a list of measured and predicted phases of these elements, in the same method. Most of those were relaxed by a learned potential and then loosely by DFT, which in a few left the potential's cell as it was.", "In our tests the cohesive energies of 22 transition metals missed by 0.4 eV per atom on average, and a compound carries its elements' errors in proportion.", "The states at the Fermi level are averaged over about 0.1 eV.", "Our list of phases has no other structure of this formula, so none was compared."], "values": {"formation_energy_eV_per_atom": -0.151, "energy_above_hull_meV_per_atom": 92, "cohesive_energy_eV_per_atom": 4.19, "band_gap_eV": 0.0, "states_at_fermi_level_per_eV_per_atom": 0.67, "unenhanced_sommerfeld_coefficient_mJ_per_K2_per_mol_of_atoms": 1.57, "density_g_per_cm3": 7.72, "volume_Å3_per_atom": 22.0, "magnetic_order": "none", "formation_energy_with_spin_orbit_eV_per_atom": -0.153, "band_gap_with_spin_orbit_eV": 0.0, "states_at_fermi_level_with_spin_orbit_per_eV_per_atom": 0.67, "dimensions_of_bonding": 3, "is_polar": false, "nearest_neighbours_Å": {"Hf–Hf": 3.12, "Mg–Mg": 3.12, "Zr–In": 3.12}, "neighbours": {"Mg": "4 Mg at 3.12 Å, 4 In at 3.15 Å and 4 Zr at 3.18 Å [cuboctahedron]", "Hf": "4 Hf at 3.12 Å, 4 Zr at 3.14 Å and 4 In at 3.17 Å [cuboctahedron]", "Zr": "4 In at 3.12 Å, 4 Hf at 3.14 Å and 4 Mg at 3.18 Å [cuboctahedron]", "In": "4 Zr at 3.12 Å, 4 Mg at 3.15 Å and 4 Hf at 3.17 Å [cuboctahedron]"}, "lowest_mixture_of_other_formulas": [{"formula": "Mg2ZrIn", "space_group": "P4/mmm", "share_of_atoms": 0.5, "formation_energy_eV_per_atom": -0.262, "structure_is_from": "Alexandria"}, {"formula": "Hf3In", "space_group": "I4/mmm", "share_of_atoms": 0.2, "formation_energy_eV_per_atom": -0.185, "structure_is_by_analogy": true}, {"formula": "Zr5In3", "space_group": "I4/mcm", "share_of_atoms": 0.2, "formation_energy_eV_per_atom": -0.375, "structure_is_by_analogy": true}, {"formula": "Hf", "share_of_atoms": 0.1}], "energy_above_that_mixture_meV_per_atom": 92}, "structure": {"origin_choice": 2, "cell": {"a": 4.417, "c": 9.02}, "sites": [["Mg", "2a", 0.75, 0.25, 0], ["Hf", "2b", 0.75, 0.25, 0.5], ["Zr", "2c", 0.25, 0.25, 0.2529], ["In", "2c", 0.25, 0.25, 0.7516]], "relaxed_in": "r²SCAN", "before_relaxation": {"source": "a calculated one from the Alexandria database", "space_group": "P4/nmm", "origin_choice": 2, "cell": {"a": 4.433, "c": 9.025}, "sites": [["Mg", "2a", 0.75, 0.25, 0], ["Hf", "2b", 0.75, 0.25, 0.5], ["Zr", "2c", 0.25, 0.25, 0.2529], ["In", "2c", 0.25, 0.25, 0.7519]]}}, "notes_on_the_results": {"notes": ["The formation energy is relative to hcp Mg, hcp Hf, ω-Zr (lower in r²SCAN than its usual form) and tetragonal In.", "No lower state came from starting with parallel or opposed spins. The first, coarse run had moments, which died in the relaxation."]}, "run_times": {"relaxation_and_ground_state": ["The learned potential PET-MAD, first guess at the structure, which DFT may not use (8 atoms): 9 s on 4 vCPUs (AMD EPYC).", "r²SCAN single point, 10 runs: from 6 s (8 atoms, 192 k-points, light settings) to 58 s (16 atoms, 98 k-points, spin-polarised, light settings) on 4 vCPUs, summing to 3.6 min.", "r²SCAN single point, 2 runs (16 atoms, 96 k-points, spin-polarised, light settings): 27 to 39 s each on 16 vCPUs (Intel Xeon).", "r²SCAN relaxation, 2 runs (8 atoms, 216 k-points, spin-polarised, 9 steps): 42 to 64 s each on 16 vCPUs (Intel Xeon).", "r²SCAN single point with band energies (8 atoms, 294 k-points, bands at 126 k-points): 24 s on 4 vCPUs (Intel Xeon).", "r²SCAN single point with density of states (8 atoms, 128 k-points, 1,024-point k-mesh for the density of states): 24 s on 4 vCPUs (Intel Xeon).", "r²SCAN+SOC single point with density of states (8 atoms, 128 k-points, 1,024-point k-mesh for the density of states): 25 s on 16 vCPUs (Intel Xeon).", "Together these used 71 vCPU-minutes."]}}